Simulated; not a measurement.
{"formula": "Hf3Pd4Zn4", "space_group": "Immm", "property": "Bader charges", "method": {"name": "r²SCAN, with Bader's analysis of the density", "program": "our DFT code", "known_error": "In our tests on over 100 crystals, our DFT code's and VASP's mean charges of an element differed by 0.01 e in the median, and by about 0.3 e at most, in perchlorates, where our DFT code's match a calculation with all the electrons."}, "notes": ["Sites are numbered by element in the order of the structure's list, and are given only where an element's atoms differ by 0.05 e or more.", "A Bader charge is not an oxidation state: in a salt it's usually smaller, and in an alloy it also counts how the atoms share the space.", "Our own script averages the atoms' charges, and gives any maximum of the density on a bond between two like atoms of a non-metal or metalloid to those atoms.", "Electrons between the atoms, as in an electride, count as an atom's unless the density has a maximum there.", "The values leave out spin–orbit coupling."], "structure": {"cell": {"a": 2.892, "b": 4.363, "c": 28.153}, "sites": [["Hf", "2a", 0, 0, 0], ["Hf", "4j", 0.5, 0, 0.36], ["Pd", "4i", 0, 0, 0.4515], ["Pd", "4j", 0.5, 0, 0.1839], ["Zn", "4i", 0, 0, 0.2636], ["Zn", "4j", 0.5, 0, 0.0929]], "relaxed_in": "r²SCAN", "starting_structure": "a calculated one from the Alexandria database"}, "values": {"mean_charges_e": {"Hf": 1.44, "Pd": -1.05, "Zn": -0.03}, "charges_of_unlike_sites_e": {"Zn1": 0.14, "Zn2": -0.2}, "mean_basin_volumes_Å3": {"Hf": 14.5, "Pd": 19.4, "Zn": 14.2}}, "ground_state": {"method": "r²SCAN", "program": "our DFT code", "energy_above_hull_meV_per_atom": 94, "magnetic_order": "none"}, "run_times": {"this_property": ["Our DFT code, r²SCAN single point with Bader charges (11 atoms, 480 k-points): 98 s on 4 vCPUs (Intel Xeon)."]}}